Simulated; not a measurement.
{"subject": "Diffusion of one W adatom on Mo(110) with Bi in a quarter of its top layer", "series": ["Adatoms on Mo(110) with Bi in a quarter of its top layer, in which the adatom changes", "W adatoms on Mo(110), with a solute in a quarter of its top layer, in which the solute changes"], "substrate": "The cell has Bi₄Mo₆₀ and one adatom, in 10.89 × 10.89 Å at 109°, and is 22.2 Å high. It was cut from the bcc crystal (a = 3.143 Å in r²SCAN+rVV10), with close-packed rows along x, and its lowest 32 atoms are held. The added element's arrangement is a chosen model, p(2×2), and wasn't compared with others, such as mixed, clustered or misfitted ones. The clean slab was relaxed in each semilocal method, also from one random shake, which found nothing lower by over 0.02 eV. No other reconstruction was tried, whatever the real face does.", "method": {"r²SCAN+rVV10": "Plane-wave PAW in the DFT code, with a cutoff of 450 eV (the middle of a smooth one), 3 × 3 k-points centred on Γ, Gaussian smearing of 0.15 eV extrapolated to zero, and a dipole correction. Spin is collinear, with a free moment. Each site and saddle is converged to 0.03 eV/Å on DFT's own forces, and each saddle's DFT curvature along its path is negative or nearly zero, unless a doubt says otherwise. Forces had an SCF tolerance of 1e-6 eV an atom, which is looser than the default. Each energy had the default, and the program's search for lower electronic states.", "PBEsol": "Converged in the same way at its own lattice constant (-0.4%), with a cutoff of 420 eV. Its points began at r²SCAN+rVV10's, and it had no search of its own for other sites or paths.", "RPBE": "Converged in the same way at its own lattice constant (+1.0%), with a cutoff of 420 eV. Its points began at r²SCAN+rVV10's, and it had no search of its own for other sites or paths.", "search": "The learned potential PET-MAD-S v1.6.0, corrected to this case's 41 r²SCAN+rVV10 points, proposed the structures. From 14 unlike places it found 2 sites and traced 5 paths between sites. Exchange with the surface's atoms isn't covered. Every energy here is DFT's, but which sites a saddle joins, and the stability of each point in other directions, rest on that corrected potential.", "left_out": "The energies have no zero-point or thermal part, and no spin–orbit coupling. The cell is neutral, and the surface has no defects but those named."}, "known_errors": ["No measurement on a strained, capped, alloyed or partly covered metal was compared. Against 87 measured barriers on flat faces, mostly of metals, r²SCAN+rVV10's median error is 26% (0.08 eV), more often too high than too low, which misses our mark of 20%. Between cases that share an adatom or a substrate and differ by over 0.1 eV, it has the right order in 169 of 186 pairs, with a mean error of 47% of the mean difference. The measurements have errors too, and those of different laboratories sometimes differ severalfold. On the 67 that all three have, the median errors are 25% in r²SCAN+rVV10, 26% in PBEsol and 19% in RPBE.", "Against 26 measured adsorption energies of metal atoms, nearly all on metals, r²SCAN+rVV10's median error is 26% (0.53 eV; always guessing the measured median gives 15%), and it binds too strongly in 21. That misses our mark of 10%.", "A harder search from other starts, begun on another potential, was made for 24 random cases of this sort. It changed none of 31 barriers by over 0.03 eV, and 2 more had a value in only one of the searches. Rearranged structures are only met by chance, and it met one over 0.1 eV below the usual search's lowest in 1 of those cases. In one its lowest site was 1.6 eV (20%) higher.", "In 15 random cases on flat metals, two more layers with a finer k-mesh and more vacuum changed barriers by a mean of 0.01 eV (2% of their mean size) and at most 0.03 eV, and adsorption energies by a mean of 0.04 eV (1% or less of their mean size) and at most 0.14 eV. In 1 case the larger cell gave no barrier. In one more the two cells' lowest sites were unlike structures, 2.8 eV apart.", "In 11 random cases on flat metals, a wider cell changed barriers by a mean of 0.01 eV (3% of their mean size) and at most 0.07 eV, and adsorption energies by a mean of 0.04 eV (1% of their mean size) and at most 0.11 eV. In one more the two cells' lowest sites were unlike structures, 1.1 eV apart."], "meanings": "An adsorption energy is from the clean slab and the free atom, and is negative where the atom binds. A barrier for hopping is the highest saddle on the lowest route that was found from the adatom's lowest site to a copy of it, less that site's energy. A structure counts as rearranged, and not as a site, if an atom of the slab has left its place, or if the adatom lies over 2 Å below where it would touch the slab from above (by covalent radii).", "doubts": ["Some of these results are doubtful; see the notes after them."], "energies_eV": {"adsorption energy": {"r²SCAN+rVV10": -5.301, "PBEsol": -6.118, "RPBE": -4.967}, "adsorption energy in the rearranged structure": {"r²SCAN+rVV10": -8.7}}, "not_found": ["r²SCAN+rVV10 has no barrier for hopping in the easiest direction, as the paths that were tried lead down into a rearranged structure."], "agreement_between_methods": ["The adsorption energy spans 1.151 eV among these 3 methods, or 21% of their mean size.", "They agree on the sign of each energy that more than one of them gives."], "sites_and_saddles_in_r²SCAN+rVV10": {"lowest site": {"nearest_neighbours_A": "2 Mo at 2.44, 1 Mo at 2.47, 1 Bi at 2.80", "height_over_the_clean_slab's_outermost_atom_A": 0.86, "most_displaced_atom_of_the_slab": "Bi, by 1.23 Å, with its neighbours 1 W at 2.80, 1 Mo at 2.91, 2 Mo at 2.95, 2 Mo at 3.20 Å", "adatom's_Bader_charge_e": -0.13, "adatom's_Hirshfeld_moment_muB": 0.0, "change_in_the_work_function_eV": -0.21, "atoms_around_the_adatom_A": "W 0.00 0.00 0.00; Mo 1.69 -0.46 -1.70; Mo -0.99 1.44 -1.70; Mo -0.98 -1.37 -1.80; Bi 1.62 2.29 -0.06; Mo 0.16 0.23 -3.92; Mo 0.00 -3.79 -1.80; Mo -3.58 -1.26 -1.80"}, "other site 1": {"energy_over_the_lowest_site_eV": 0.129, "place": "0.2 Å from a threefold site", "nearest_neighbours_A": "2 Mo at 2.43, 1 Mo at 2.55", "height_over_the_clean_slab's_outermost_atom_A": 0.85, "most_displaced_atom_of_the_slab": "Bi, by 0.57 Å", "adatom's_Bader_charge_e": -0.15, "adatom's_Hirshfeld_moment_muB": 0.0, "change_in_the_work_function_eV": -0.27, "atoms_around_the_adatom_A": "W 0.00 0.00 0.00; Mo -1.38 -0.92 -1.77; Mo 0.41 1.61 -1.78; Mo 1.47 -1.04 -1.80; Bi -2.34 1.66 -0.29; Bi -0.44 -3.60 -1.09; Bi 3.25 1.62 -1.09; Mo -0.47 0.33 -3.93"}, "rearranged structure": {"energy_over_the_lowest_site_eV": -3.399, "nearest_neighbours_A": "2 Mo at 2.64, 1 Mo at 2.67, 1 Mo at 2.68, 1 Mo at 2.69, 1 Mo at 2.73, 1 Bi at 2.78, 2 Mo at 3.08, 1 Mo at 3.10", "height_over_the_clean_slab's_outermost_atom_A": -0.9, "most_displaced_atom_of_the_slab": "Bi, by 2.08 Å, with its neighbours 1 W at 2.78, 1 Mo at 2.83, 2 Mo at 3.12 Å", "adatom's_Bader_charge_e": -0.09, "adatom's_Hirshfeld_moment_muB": 0.0, "change_in_the_work_function_eV": 0.14, "atoms_around_the_adatom_A": "W 0.00 0.00 0.00; Mo 0.88 -2.49 -0.09; Mo -2.64 0.00 -0.09; Mo 2.67 0.04 -0.03; Mo -0.85 2.54 -0.03; Mo -0.88 -1.24 -2.22; Mo 0.95 1.34 -2.18; Bi 0.97 1.37 2.22; Mo 1.82 -1.20 -2.17; Mo -1.74 1.31 -2.17; Mo -1.79 -2.53 -0.06; Mo 1.95 2.76 -0.05"}}, "clean_surface": {"work_function_eV": {"r²SCAN+rVV10": 4.2, "PBEsol": 4.16, "RPBE": 3.94}}, "free_atom": {"moment_muB": {"r²SCAN+rVV10": 6.0, "PBEsol": 6.0, "RPBE": 6.0}, "note": "Each is that method's lowest state, while the real atom has 4 unpaired electrons (by ASE's table)."}, "notes_on_the_results": {"doubts": ["The search met a structure in which the atom has gone beneath the surface, or displaced or reacted with its atoms, and which is 3.40 eV lower in r²SCAN+rVV10. So any barriers are those of a metastable adatom, and the barrier to that structure, which wasn't calculated, may be lower.", "At the lowest site one of the slab's atoms has moved by 1.2 Å, so the adatom is partly embedded or the surface has buckled under it."]}, "run_times": ["r²SCAN+rVV10 relaxation of a bulk metal in the DFT code (1 atoms): 9 s on 8 vCPUs (AMD EPYC).", "r²SCAN+rVV10 relaxation of a clean slab (64 atoms): 421 s on 16 vCPUs (AMD EPYC).", "search for sites and paths on the learned potential PET-MAD-S v1.6.0 (65 atoms): 335 s on 8 vCPUs (Intel Xeon).", "r²SCAN+rVV10 single points that steer the search in the DFT code, 10 runs (65 atoms): 124 to 1,193 s each on 16 vCPUs (AMD EPYC, AMD EPYC 9755, Intel Xeon).", "search for sites and paths on the learned potential PET-MAD-S v1.6.0, corrected to the DFT points so far, 3 runs (65 atoms): 485 to 1,462 s each on 8 vCPUs (AMD EPYC).", "r²SCAN+rVV10 points that settle a minimum, and its search for lower states, in the DFT code, 3 runs (65 atoms): 781 to 1,662 s each on 16 vCPUs (AMD EPYC, Intel Xeon).", "r²SCAN+rVV10 points that settle a saddle, and its search for lower states, in the DFT code, 2 runs (65 atoms): 709 to 1,780 s each on 16 vCPUs (AMD EPYC).", "r²SCAN+rVV10 single point of a clean slab, with the search for lower states, in the DFT code (64 atoms): 525 s on 16 vCPUs (AMD EPYC).", "r²SCAN+rVV10 states of a free atom in the DFT code (1 atoms): 31 s on 8 vCPUs (AMD EPYC).", "PBEsol relaxation of a bulk metal in the DFT code (1 atoms): 7 s on 8 vCPUs (AMD EPYC).", "PBEsol relaxation of a clean slab, 2 runs (64 atoms): 39 to 315 s each on 16 vCPUs (AMD EPYC).", "PBEsol single point of a clean slab, with the search for lower states, in the DFT code (64 atoms): 438 s on 16 vCPUs (Intel Xeon).", "PBEsol states of a free atom in the DFT code (1 atoms): 13 s on 8 vCPUs (AMD EPYC).", "PBEsol points that settle a minimum, and its search for lower states, in the DFT code (65 atoms): 284 s on 16 vCPUs (AMD EPYC).", "RPBE relaxation of a bulk metal in the DFT code (1 atoms): 7 s on 8 vCPUs (AMD EPYC).", "RPBE relaxation of a clean slab, 2 runs (64 atoms): 39 to 368 s each on 16 vCPUs (AMD EPYC, Intel Xeon).", "RPBE single point of a clean slab, with the search for lower states, in the DFT code (64 atoms): 278 s on 16 vCPUs (AMD EPYC).", "RPBE states of a free atom in the DFT code (1 atoms): 13 s on 8 vCPUs (AMD EPYC).", "RPBE points that settle a minimum, and its search for lower states, in the DFT code (65 atoms): 665 s on 16 vCPUs (Intel Xeon)."]}